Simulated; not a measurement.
{"series": "ZnO with 12 Li on cation sites and 12 X on cation sites, in a cell of 48 formula units, stress-free", "what_changes": "the element X", "about": "These values are gathered from the members' own records, and the series may have further members that aren't given here. A pair of members is compared in the methods that have both. The methods disagree on it if two put it in opposite orders, each by more than any stated margin, and it's otherwise too close to tell if one is within that margin. Signs are counted likewise. A percentage is null where the mean size is within the margin. Agreement between methods doesn't show that they're right.", "quantities": [{"quantity": "the rock salt phase's energy over the wurtzite phase's, in meV per formula unit", "methods_and_checks": ["DFT, from structures that the learned potential PET-MAD proposed. Each semilocal functional has its own relaxations, and any other method is a single point on those of r²SCAN+rVV10. Rock salt's cations are always quasi-random. The nearest checks against measurements follow, for r²SCAN+rVV10. The dopant's share past which rock salt is lower than wurtzite, against where it first appears in films: 33% off on 4 values (mark 25%). This missed our marks. It's 49% against 35 to 40% in AlScN, 37% against 58% in ZnMgO, and 19% against 30% in AlCrN."], "members": [{"member": "B", "note": "No value, as the rock salt phase distorted past our own limit of 0.40 Å rms."}, {"member": "Al", "r²SCAN+rVV10": -26.0, "r²SCAN": 15.7, "PBEsol": -1.3, "LDA": -29.1, "HSE06": 47.6}, {"member": "Ga", "r²SCAN+rVV10": -2.0, "r²SCAN": 43.3, "PBEsol": 46.7, "LDA": 23.0, "HSE06": 91.5}, {"member": "In", "r²SCAN+rVV10": -73.9, "r²SCAN": -30.9, "PBEsol": -11.3, "LDA": -29.8, "HSE06": 18.4}, {"member": "Sc", "r²SCAN+rVV10": -134.7, "r²SCAN": -94.3, "PBEsol": -82.5, "LDA": -110.9, "HSE06": -58.9}, {"member": "Y", "note": "No value, as the wurtzite phase had 1 of its 24 columns turn over."}], "agreement": {"margin": 2.0, "all methods": {"on_each_member's_sign": {"agree": 1, "disagree": 2, "too_close_to_tell": 1}, "on_each_pair's_order": {"agree": 5, "disagree": 0, "too_close_to_tell": 1}}, "r²SCAN against r²SCAN+rVV10": {"on_each_member's_sign": {"agree": 2, "disagree": 1, "too_close_to_tell": 1}, "on_each_pair's_order": {"agree": 6, "disagree": 0}, "mean_difference": 42.6, "mean_absolute_difference_as_percent_of_the_mean_size": 72.0, "mean_absolute_difference_in_changes_between_members_as_percent_of_their_mean_size": 3.6}, "PBEsol against r²SCAN+rVV10": {"on_each_member's_sign": {"agree": 2, "disagree": 0, "too_close_to_tell": 2}, "on_each_pair's_order": {"agree": 6, "disagree": 0}, "mean_difference": 47.0, "mean_absolute_difference_as_percent_of_the_mean_size": 79.5, "mean_absolute_difference_in_changes_between_members_as_percent_of_their_mean_size": 26.3}, "LDA against r²SCAN+rVV10": {"on_each_member's_sign": {"agree": 3, "disagree": 0, "too_close_to_tell": 1}, "on_each_pair's_order": {"agree": 5, "disagree": 0, "too_close_to_tell": 1}, "mean_difference": 22.4, "mean_absolute_difference_as_percent_of_the_mean_size": 40.6, "mean_absolute_difference_in_changes_between_members_as_percent_of_their_mean_size": 32.0}, "HSE06 against r²SCAN+rVV10": {"on_each_member's_sign": {"agree": 1, "disagree": 2, "too_close_to_tell": 1}, "on_each_pair's_order": {"agree": 6, "disagree": 0}, "mean_difference": 83.8, "mean_absolute_difference_as_percent_of_the_mean_size": 141.7, "mean_absolute_difference_in_changes_between_members_as_percent_of_their_mean_size": 17.1}}}, {"quantity": "the wurtzite phase's gap, in eV", "methods_and_checks": ["DFT, from structures that the learned potential PET-MAD proposed. Each semilocal functional has its own relaxations, and any other method is a single point on those of r²SCAN+rVV10. The gap counts a defect's level. The nearest checks against measurements follow. The HSE06 gap, against AlScN, AlBN, AlYN and ZnMgO films: 12% off on 13 values (mark 10%); the changes are 39% off; 7 of 8 go the right way. This missed our marks."], "members": [{"member": "B", "r²SCAN+rVV10": 2.36, "r²SCAN": 2.38, "PBEsol": 1.88, "LDA": 2.01, "HSE06": 3.65}, {"member": "Al", "r²SCAN+rVV10": 1.65, "r²SCAN": 1.67, "PBEsol": 1.15, "LDA": 1.27, "HSE06": 2.78}, {"member": "Ga", "r²SCAN+rVV10": 1.13, "r²SCAN": 1.14, "PBEsol": 0.68, "LDA": 0.77, "HSE06": 2.24}, {"member": "In", "r²SCAN+rVV10": 0.91, "r²SCAN": 0.94, "PBEsol": 0.52, "LDA": 0.56, "HSE06": 2.01}, {"member": "Sc", "r²SCAN+rVV10": 1.95, "r²SCAN": 2.02, "PBEsol": 1.54, "LDA": 1.63, "HSE06": 3.09}, {"member": "Y", "note": "No value, as the wurtzite phase had 1 of its 24 columns turn over."}], "agreement": {"margin": 0.03, "all methods": {"on_each_member's_sign": {"agree": 5, "disagree": 0}, "on_each_pair's_order": {"agree": 10, "disagree": 0}}, "r²SCAN against r²SCAN+rVV10": {"on_each_member's_sign": {"agree": 5, "disagree": 0}, "on_each_pair's_order": {"agree": 10, "disagree": 0}, "mean_difference": 0.03, "mean_absolute_difference_as_percent_of_the_mean_size": 1.9, "mean_absolute_difference_in_changes_between_members_as_percent_of_their_mean_size": 3.5}, "PBEsol against r²SCAN+rVV10": {"on_each_member's_sign": {"agree": 5, "disagree": 0}, "on_each_pair's_order": {"agree": 10, "disagree": 0}, "mean_difference": -0.446, "mean_absolute_difference_as_percent_of_the_mean_size": 27.9, "mean_absolute_difference_in_changes_between_members_as_percent_of_their_mean_size": 7.8}, "LDA against r²SCAN+rVV10": {"on_each_member's_sign": {"agree": 5, "disagree": 0}, "on_each_pair's_order": {"agree": 10, "disagree": 0}, "mean_difference": -0.352, "mean_absolute_difference_as_percent_of_the_mean_size": 22.0, "mean_absolute_difference_in_changes_between_members_as_percent_of_their_mean_size": 3.5}, "HSE06 against r²SCAN+rVV10": {"on_each_member's_sign": {"agree": 5, "disagree": 0}, "on_each_pair's_order": {"agree": 10, "disagree": 0}, "mean_difference": 1.15, "mean_absolute_difference_as_percent_of_the_mean_size": 72.1, "mean_absolute_difference_in_changes_between_members_as_percent_of_their_mean_size": 11.0}}}, {"quantity": "the barrier to uniform reversal by the layered hexagonal structure, in meV per formula unit", "methods_and_checks": ["DFT, from structures that the learned potential PET-MAD proposed. Each semilocal functional has its own relaxations, and any other method is a single point on those of r²SCAN+rVV10. A barrier is its top over the starting state, so it leaves out the larger climb from any lower structure on the way. Barriers have no measured values. The nearest checks against measurements follow, for r²SCAN+rVV10. The steepest slope of a uniform reversal's energy against its polarisation, in stress-free cells, against alloy films' coercive fields: 4.0 times as large on 9 values (mark 50%). This missed our marks. In clamped AlScN it's 6 times. Films switch by nuclei and moving walls. That slope's relative changes, against those of coercive fields: the changes are 39% off; 12 of 14 go the right way. This met our marks."], "members": [{"member": "B", "note": "No value, as the reversed state had 2 of its 24 columns turn back."}, {"member": "Al", "r²SCAN+rVV10": 60.3, "r²SCAN": 68.3, "PBEsol": 58.1, "LDA": 51.4, "HSE06": 72.6}, {"member": "Ga", "r²SCAN+rVV10": 70.2, "r²SCAN": 79.3, "PBEsol": 76.7, "LDA": 72.6, "HSE06": 88.4}, {"member": "In", "r²SCAN+rVV10": 38.6, "r²SCAN": 44.9, "PBEsol": 46.3, "LDA": 45.9, "HSE06": 54.0}, {"member": "Sc", "note": "No value, as the reversed state flattened into the non-polar layered structure."}, {"member": "Y", "note": "No value, as the wurtzite phase had 1 of its 24 columns turn over."}], "agreement": {"margin": 2.0, "all methods": {"on_each_member's_sign": {"agree": 3, "disagree": 0}, "on_each_pair's_order": {"agree": 3, "disagree": 0}}, "r²SCAN against r²SCAN+rVV10": {"on_each_member's_sign": {"agree": 3, "disagree": 0}, "on_each_pair's_order": {"agree": 3, "disagree": 0}, "mean_difference": 7.8, "mean_absolute_difference_as_percent_of_the_mean_size": 13.8, "mean_absolute_difference_in_changes_between_members_as_percent_of_their_mean_size": 8.9}, "PBEsol against r²SCAN+rVV10": {"on_each_member's_sign": {"agree": 3, "disagree": 0}, "on_each_pair's_order": {"agree": 3, "disagree": 0}, "mean_difference": 4.0, "mean_absolute_difference_as_percent_of_the_mean_size": 9.7, "mean_absolute_difference_in_changes_between_members_as_percent_of_their_mean_size": 31.3}, "LDA against r²SCAN+rVV10": {"on_each_member's_sign": {"agree": 3, "disagree": 0}, "on_each_pair's_order": {"agree": 3, "disagree": 0}, "mean_difference": 0.267, "mean_absolute_difference_as_percent_of_the_mean_size": 11.0, "mean_absolute_difference_in_changes_between_members_as_percent_of_their_mean_size": 51.3}, "HSE06 against r²SCAN+rVV10": {"on_each_member's_sign": {"agree": 3, "disagree": 0}, "on_each_pair's_order": {"agree": 3, "disagree": 0}, "mean_difference": 15.3, "mean_absolute_difference_as_percent_of_the_mean_size": 27.1, "mean_absolute_difference_in_changes_between_members_as_percent_of_their_mean_size": 18.7}}}, {"quantity": "the barrier on the lowest free path found, in meV per formula unit", "methods_and_checks": ["DFT, from structures that the learned potential PET-MAD proposed. Each semilocal functional has its own relaxations, and any other method is a single point on those of r²SCAN+rVV10. A barrier is its top over the starting state, so it leaves out the larger climb from any lower structure on the way. On a free path the rows of atoms needn't reverse in step, so its barrier depends on the cell's size. The main method is r²SCAN+rVV10. The other methods have only the saddle that is highest in the main one. Barriers have no measured values. The nearest checks against measurements follow, for r²SCAN+rVV10. The steepest slope of a uniform reversal's energy against its polarisation, in stress-free cells, against alloy films' coercive fields: 4.0 times as large on 9 values (mark 50%). This missed our marks. In clamped AlScN it's 6 times. Films switch by nuclei and moving walls. That slope's relative changes, against those of coercive fields: the changes are 39% off; 12 of 14 go the right way. This met our marks."], "members": [{"member": "B", "note": "No value, for a reason that its own record gives."}, {"member": "Al", "r²SCAN+rVV10": 37.5, "r²SCAN": 34.1, "PBEsol": 33.5, "LDA": 37.2, "HSE06": 30.3}, {"member": "Ga", "r²SCAN+rVV10": 46.9, "r²SCAN": 42.7, "PBEsol": 41.6, "LDA": 46.8, "HSE06": 36.9}, {"member": "In", "r²SCAN+rVV10": 22.3, "r²SCAN": 24.1, "PBEsol": 26.2, "LDA": 26.4, "HSE06": 27.6}, {"member": "Sc", "note": "No value, for a reason that its own record gives."}, {"member": "Y", "note": "No value, as the wurtzite phase had 1 of its 24 columns turn over."}], "agreement": {"margin": 2.0, "all methods": {"on_each_member's_sign": {"agree": 3, "disagree": 0}, "on_each_pair's_order": {"agree": 3, "disagree": 0}}, "r²SCAN against r²SCAN+rVV10": {"on_each_member's_sign": {"agree": 3, "disagree": 0}, "on_each_pair's_order": {"agree": 3, "disagree": 0}, "mean_difference": -1.93, "mean_absolute_difference_as_percent_of_the_mean_size": 8.8, "mean_absolute_difference_in_changes_between_members_as_percent_of_their_mean_size": 24.4}, "PBEsol against r²SCAN+rVV10": {"on_each_member's_sign": {"agree": 3, "disagree": 0}, "on_each_pair's_order": {"agree": 3, "disagree": 0}, "mean_difference": -1.8, "mean_absolute_difference_as_percent_of_the_mean_size": 12.4, "mean_absolute_difference_in_changes_between_members_as_percent_of_their_mean_size": 37.4}, "LDA against r²SCAN+rVV10": {"on_each_member's_sign": {"agree": 3, "disagree": 0}, "on_each_pair's_order": {"agree": 3, "disagree": 0}, "mean_difference": 1.23, "mean_absolute_difference_as_percent_of_the_mean_size": 4.2, "mean_absolute_difference_in_changes_between_members_as_percent_of_their_mean_size": 17.9}, "HSE06 against r²SCAN+rVV10": {"on_each_member's_sign": {"agree": 3, "disagree": 0}, "on_each_pair's_order": {"agree": 3, "disagree": 0}, "mean_difference": -3.97, "mean_absolute_difference_as_percent_of_the_mean_size": 21.1, "mean_absolute_difference_in_changes_between_members_as_percent_of_their_mean_size": 62.2}}}, {"quantity": "the polarisation that reverses by the layered hexagonal structure, in μC/cm²", "methods_and_checks": ["DFT, from structures that the learned potential PET-MAD proposed. Each semilocal functional has its own relaxations, and any other method is a single point on those of r²SCAN+rVV10. The nearest checks against measurements follow, for r²SCAN+rVV10. The polarisation, against the remanent one of AlScN, AlBN, AlYN, AlGdN, GaScN and ZnMgO films: 7% off on 15 values (mark 10%); the changes are 37% off; 6 of 6 go the right way. This met our marks."], "members": [{"member": "B", "note": "No value, as the reversed state had 2 of its 24 columns turn back."}, {"member": "Al", "r²SCAN+rVV10": 86.0, "r²SCAN": 85.4, "PBEsol": 85.7, "LDA": 88.3}, {"member": "Ga", "r²SCAN+rVV10": 85.0, "r²SCAN": 84.3, "PBEsol": 84.7, "LDA": 87.4}, {"member": "In", "r²SCAN+rVV10": 68.6, "r²SCAN": 69.4, "PBEsol": 71.2, "LDA": 72.2}, {"member": "Sc", "note": "No value, as the reversed state flattened into the non-polar layered structure."}, {"member": "Y", "note": "No value, as the wurtzite phase had 1 of its 24 columns turn over."}], "agreement": {"margin": 0.3, "all methods": {"on_each_member's_sign": {"agree": 3, "disagree": 0}, "on_each_pair's_order": {"agree": 3, "disagree": 0}}, "r²SCAN against r²SCAN+rVV10": {"on_each_member's_sign": {"agree": 3, "disagree": 0}, "on_each_pair's_order": {"agree": 3, "disagree": 0}, "mean_difference": -0.167, "mean_absolute_difference_as_percent_of_the_mean_size": 0.9, "mean_absolute_difference_in_changes_between_members_as_percent_of_their_mean_size": 8.6}, "PBEsol against r²SCAN+rVV10": {"on_each_member's_sign": {"agree": 3, "disagree": 0}, "on_each_pair's_order": {"agree": 3, "disagree": 0}, "mean_difference": 0.667, "mean_absolute_difference_as_percent_of_the_mean_size": 1.3, "mean_absolute_difference_in_changes_between_members_as_percent_of_their_mean_size": 16.7}, "LDA against r²SCAN+rVV10": {"on_each_member's_sign": {"agree": 3, "disagree": 0}, "on_each_pair's_order": {"agree": 3, "disagree": 0}, "mean_difference": 2.77, "mean_absolute_difference_as_percent_of_the_mean_size": 3.5, "mean_absolute_difference_in_changes_between_members_as_percent_of_their_mean_size": 7.5}}}]}